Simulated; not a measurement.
{"formula": "PtO2", "space_group": "Pnnm", "property": "point defect", "of": {"defect": "Sm on Pt's site"}, "method": {"name": "r²SCAN supercell at one k-point, searched from several starting structures in PBEsol, corrected for its size, and set against HSE06's band edges, with the 4f electrons of Sm held in the core, as many as Sm³⁺ has", "program": "VASP 6.6.1, with our DFT code for the band edges and the permittivity, and pydefect 0.10.1 for the correction", "known_error": "This sort of defect wasn't checked systematically, but donors' levels deeper than 0.1 eV were 0.4 eV from measured ones on average, and anion vacancies' 0.6 eV; any level at which the 4f shell of Sm gains or loses an electron is missing, and so is any charge that needs one; formation energies were 0.5 eV off for Schottky and Frenkel pairs, nearly all in halides, and a like calculation of neutral oxygen vacancies was 0.8 eV off."}, "notes": ["Charges from +1 to −1 were calculated, in a supercell of 78 atoms whose images lie 9.6 Å apart. There, at one mean-value k-point, away from Γ, VASP relaxed six defect structures with PBEsol, and then, with r²SCAN, the best at each charge that the defect held. A relaxation stops, often at its first step in the second functional, once it is predicted to gain under 4 meV more in the first or 8 meV in the second, and that gain is counted. One that runs out of steps may have up to 50 meV left. The size correction (after Kumagai and Oba) uses a static permittivity of 14.7 to 15.2 by axis.", "The remaining notes are on the crystal's structure and ground state.", "The measured crystal that matches it was made under high pressure, and may be only metastable at normal pressure."], "caution": "Some of these results are doubtful; see the notes after them.", "structure": {"cell": {"a": 4.53, "b": 4.51, "c": 3.147}, "sites": [["Pt", "2a", 0, 0, 0], ["O", "4g", 0.2621, 0.3578, 0]], "relaxed_in": "r²SCAN", "starting_structure": "a measured one from the Crystallography Open Database"}, "values": {"host_band_gap_eV": 2.04, "stable_charges": [0, -1], "transition_levels": [{"charges": "0/-1", "above_valence_band_eV": 0.1, "below_conduction_band_eV": 1.94, "kind": "probably a shallow acceptor"}], "formation_energy_with_fermi_level_at_valence_band_top_eV": {"0": 3.98, "-1": 4.08}, "formation_energy_with_fermi_level_in_mid_gap_eV": 3.06, "growth_for_these_energies": {"chemical_potentials_from_elements_at_0_K_eV": {"Sm": -8.93, "Pt": -0.28}, "in_equilibrium_with": ["solid Pt₃O₄ from the Materials Project", "solid Sm₂Pt₂O₇ from the Materials Project"]}, "unpaired_electrons_outside_4f_shells": {"0": 1, "-1": 0}}, "ground_state": {"method": "r²SCAN", "program": "our DFT code", "energy_above_hull_meV_per_atom": 0, "magnetic_order": "none"}, "notes_on_the_results": {"notes": ["Aligned by the mean electrostatic potential, HSE06's valence-band top lies 0.93 eV below r²SCAN's, and its conduction-band bottom 0.34 eV above r²SCAN's, whose gap is 0.78 eV with the supercell's settings. These values leave out spin–orbit coupling, which hardly changes the ground state's gap. Unless it is said below, a deep level stays put while those edges move, so its depth changes by that edge's shift.", "At a charge of 0 the hole has a wide orbital made of the band's own states, so that hole's energy is counted from the valence-band top, and moves with it from r²SCAN to HSE06.", "At a charge of −1, it has 6 O at 2.21 Å, where Pt had 6 O at 2.01 Å. At a charge of 0, with one unpaired electron and 38% of the atoms' spin on three Pt and four O, it has 6 O at 2.19 to 2.23 Å, where Pt had 6 O at 2.01 Å.", "By these energies the crystal can't form from O₂ at 1000 K and 1 bar (−1.10 eV for O), so the growth that needs the least of that gas is taken, whether or not it is the best.", "The 4f electrons of Sm are held in the core, so any band edge, level or trapping that they would bring is left out. This method has missed carriers that trap themselves on low-spin Co in its oxides, so it may miss one on Pt here, and a level near a band edge may in truth be deeper.", "The level (0/−1) is probably shallow, since nearly all of its depth is the correction for the cell's size. Only the nearest neighbours are listed, so longer bonds may be left out.", "The remaining notes are on the crystal's structure and ground state.", "In our tests on compounds of Rh, Ir, Pd, Pt or Au with oxygen or a halogen, so narrow a gap in r²SCAN was typically 45 to 65% narrower than HSE06's, which may itself be too wide."]}, "run_times": {"this_property": ["Our DFT code, r²SCAN single point (6 atoms, 175 k-points): 6 s on 4 vCPUs (AMD EPYC).", "Our DFT code, HSE06 single point with band energies (6 atoms, 250 k-points, bands at 10 k-points): 53 s on 16 vCPUs (AMD EPYC).", "Our DFT code, r²SCAN single point with band energies (6 atoms, 441 k-points, bands at 4 k-points): 6 s on 4 vCPUs (AMD EPYC).", "Our DFT code, r²SCAN DFPT Γ-point phonons, permittivity and Born charges with their ground state (6 atoms, 350 k-points, further k-points of its own for the field's response): 16 s on 16 vCPUs (AMD EPYC).", "pydefect, finite-size charge corrections, 5 runs: 2 to 3 s each on 4 vCPUs (AMD EPYC), summing to 12 s.", "Its runs, timed or not, include those on the perfect crystal, and any on an element, but not those behind its hull of competing phases."]}}